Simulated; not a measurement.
{"formula": "MgRuPtGa", "space_group": "F-43m", "property": "optical response and colour of a metal", "method": {"name": "r²SCAN", "program": "dft", "known_error": "In our tests on 21 metals, its reflectance near 633 nm missed the measured one by 4 percentage points in the median, but by 19 to 28 in copper, TiN and AuAl₂, and in an earlier test by 38 in VN."}, "notes": ["The spectrum is that of independent particles, without local fields or spin–orbit coupling. The free electrons' damping isn't calculated, but taken as 0.1 eV. The transitions between bands are smeared by 0.1 eV, and their lifetimes, which would smooth peaks and dips, are left out.", "A reflectance is a flat surface's at normal incidence, and the colour is that of its mirror reflection in daylight. They and ε are means over polarisations. The film is free-standing and has that mean ε, and the sunlight is AM1.5G. The sphere is far smaller than the wavelength, and a value for a range is a mean over photon energy.", "The lowest plasmon is taken as the first energy at which ε₁ rises through zero with an ε₂ under 2, or under 5 if that zero is sharp. The strongest peak of energy loss can lie far higher. Over 8 eV ε₁ often grazes zero, so the plasmon can be many eV wide, and another zero could have counted. Its energy hasn't been tested against measurement."], "structure": {"cell": {"a": 6.107}, "sites": [["Mg", "4a", 0, 0, 0], ["Ru", "4c", 0.25, 0.25, 0.25], ["Pt", "4d", 0.75, 0.75, 0.75], ["Ga", "4b", 0.5, 0.5, 0.5]], "relaxed_in": "r²SCAN", "starting_structure": "a calculated one from the Alexandria database"}, "values": {"unscreened_plasma_energy_of_free_electrons_eV": 5.95, "lowest_plasmon_eV": 18.97, "interband_onset_eV": null, "reflectance_percent": {"450 nm": 44, "550 nm": 50, "633 nm": 51, "650 nm": 51}, "permittivity_at_633_nm": {"ε1": 0.09, "ε2": 17}, "interband_ε2": {"0.5 eV": 24, "0.75 eV": 15, "1 eV": 12, "1.25 eV": 11, "1.5 eV": 15, "2 eV": 16, "3 eV": 9.0, "5 eV": 6.5}, "colour_CIELAB": {"L*": 76, "a*": 0, "b*": 5, "C*": 5}, "sunlight_absorbed_by_an_opaque_piece_percent": 43, "daylight_through_a_10_nm_film_percent": 30, "absorption_of_a_small_sphere_in_water_um2_per_um3": {"400 to 700 nm": 19, "700 to 1350 nm": 8.1}, "mean_interband_ε2_from_800_to_2500_nm": 14}, "ground_state": {"method": "r²SCAN", "program": "dft", "energy_above_hull_meV_per_atom": 71, "magnetic_order": "none"}, "notes_on_the_results": {"notes": ["The mean ε₁ first rises through zero at 1.44 eV, but with an ε₂ of 15 that is too damped to count as a plasmon. The lowest zero that is sharp, or has little loss, is the plasmon at 18.97 eV.", "Up to 8 eV, the mean ε₂ of the transitions between bands has local peaks of 17 at 1.8 eV, 13 at 3.7 eV and 8.9 at 6.0 eV. It is already over 1 at 0.3 eV, the lowest energy that is looked at, so no onset is given. A clear window, in which it stays under 1 just above the plasmon, is looked for only where the plasmon lies under 5 eV.", "Between 0.5 and 5 eV, a small sphere of it in water absorbs with its most prominent peak at 2.96 eV, where its cross-section for each volume is 28 μm² per μm³ and ε is 0.85 + 9.3i. By 5 eV that cross-section has risen further, to 64. The sphere's plasmon needs ε₁ near −3.5 and a small ε₂."]}, "run_times": {"this_property": ["r²SCAN single point with independent-particle optics (4 atoms, 1,024 k-points, 58 bands, k·p interpolation between the k-points): 40 s on 4 vCPUs (Intel Xeon)."]}}